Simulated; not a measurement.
{"formula": "Ge7Si9", "space_group": "Pm", "property": "point defect", "of": {"defect": "Ga on Ge's site", "site": ["Ge", "1a", 0.6266, 0, 0.6267]}, "method": {"name": "r²SCAN supercell at one k-point, searched from several starting structures in PBEsol, corrected for its size, and set against HSE06's band edges", "program": "VASP 6.6.1, with our DFT code for the band edges and the permittivity, and pydefect 0.10.1 for the correction", "known_error": "Twenty-four acceptors' levels were 0.26 eV from measured ones on average, and mostly too deep; formation energies were 0.5 eV off for Schottky and Frenkel pairs, nearly all in halides, and a like calculation of neutral oxygen vacancies was 0.8 eV off."}, "notes": ["Only the nearest neighbours are listed, so longer bonds may be left out."], "values": {"host_band_gap_eV": 0.99, "stable_charges": [0, -1], "transition_levels": [{"charges": "0/-1", "above_valence_band_eV": 0.02, "below_conduction_band_eV": 0.97, "kind": "shallow acceptor"}], "formation_energy_with_fermi_level_at_valence_band_top_eV": {"0": 0.56, "-1": 0.58}, "formation_energy_with_fermi_level_in_mid_gap_eV": 0.09, "growth_for_these_energies": {"favours_the_defect": "most", "chemical_potentials_from_elements_at_0_K_eV": {"Ga": 0.0, "Ge": 0.0}, "in_equilibrium_with": ["the phases into which the crystal would decompose, in its place", "elemental Ga", "elemental Ge"]}}, "structure": {"cell": {"a": 11.069, "b": 3.915, "c": 15.656, "beta": 90}, "sites": [["Ge", "1a", 0, 0, 0], ["Ge", "1a", 0.0033, 0, 0.4967], ["Ge", "1a", 0.0076, 0, 0.2487], ["Ge", "1a", 0.1261, 0, 0.6267], ["Ge", "1a", 0.1308, 0, 0.8733], ["Ge", "1a", 0.4998, 0, 0.4986], ["Ge", "1a", 0.6266, 0, 0.6267], ["Ge", "1a", 0.6306, 0, 0.3724], ["Ge", "1b", 0.253, 0.5, 0.1226], ["Ge", "1b", 0.2568, 0.5, 0.6262], ["Ge", "1b", 0.3813, 0.5, 0.2502], ["Ge", "1b", 0.3837, 0.5, 0.9964], ["Ge", "1b", 0.7574, 0.5, 0.625], ["Ge", "1b", 0.8768, 0.5, 0.2483], ["Si", "1a", 0.1286, 0, 0.1228], ["Si", "1a", 0.1329, 0, 0.3737], ["Si", "1a", 0.5038, 0, 0.7532], ["Si", "1a", 0.5066, 0, 0.2467], ["Si", "1a", 0.5094, 0, 0.9981], ["Si", "1a", 0.6292, 0, 0.123], ["Si", "1a", 0.6314, 0, 0.8745], ["Si", "1a", 1.0005, 0, 0.7511], ["Si", "1b", 0.2536, 0.5, 0.3751], ["Si", "1b", 0.2565, 0.5, 0.8725], ["Si", "1b", 0.3753, 0.5, 0.4983], ["Si", "1b", 0.3824, 0.5, 0.7516], ["Si", "1b", 0.751, 0.5, 0.1225], ["Si", "1b", 0.7534, 0.5, 0.874], ["Si", "1b", 0.7551, 0.5, 0.3749], ["Si", "1b", 0.8739, 0.5, 0.9989], ["Si", "1b", 0.8781, 0.5, 0.4972], ["Si", "1b", 0.8799, 0.5, 0.7521]], "relaxed_in": "r²SCAN", "starting_structure": "a calculated one from the Open Quantum Materials Database"}, "ground_state": {"method": "r²SCAN", "program": "our DFT code", "energy_above_hull_meV_per_atom": 9, "magnetic_order": "none"}, "notes_on_the_results": {"notes": ["Charges from +1 to −1 were calculated, in a supercell of 96 atoms whose images lie 11.1 Å apart. There, at one mean-value k-point, away from Γ, VASP relaxed ten defect structures with PBEsol, and then, with r²SCAN, the best at each charge that the defect held. A relaxation stops, often at its first step in the second functional, once it is predicted to gain under 4 meV more in the first or 8 meV in the second, and that gain is counted. One that runs out of steps may have up to 50 meV left. The size correction (after Kumagai and Oba) uses a static permittivity of 13.1. Of three sites it is on the one that is lowest at a charge of −1, by 0.07 and 0.09 eV in PBEsol. Its other charges were started only there, and on another site its levels may differ. Of the 14 sites that Ge has, only three were calculated.", "Aligned by the mean electrostatic potential, HSE06's valence-band top lies 0.20 eV below r²SCAN's, and its conduction-band bottom 0.13 eV above r²SCAN's, whose gap is 0.66 eV with the supercell's settings. Unless it is said below, a deep level stays put while those edges move, so its depth changes by that edge's shift.", "The level (0/−1) is shallow: no deeper state of its hole was found by a search that began in PBEsol, and a hydrogen-like model with a calculated band mass of 0.25 free-electron masses binds it by roughly 0.02 eV.", "At a charge of −1, it has 1 Si at 2.39 Å and 3 Ge at 2.41 Å, where Ge had 1 Si at 2.40 Å and 3 Ge at 2.44 Å.", "These energies put the crystal 9 meV per atom above its competing phases of other formulas, which is within the functional's error, so it is taken as level with them, which narrows the chemical potentials' range or fixes them.", "With the Fermi level less than 0.41 eV below the conduction-band bottom its energy is below zero, so it would form until it had pushed the Fermi level back.", "The remaining notes are on the crystal's structure and ground state.", "At its size, the gap in r²SCAN is typically 20 to 40% too narrow, by our tests, and can be under half the real one."]}, "run_times": {"this_property": ["Our DFT code, r²SCAN single point (32 atoms, 12 k-points): 28 s on 4 vCPUs (Intel Xeon).", "Our DFT code, HSE06 single point with band energies (32 atoms, 18 k-points, bands at 5 k-points): 6.2 min on 32 vCPUs (Intel Xeon).", "Our DFT code, r²SCAN single point with band energies (32 atoms, 36 k-points, bands at 4 k-points): 14 s on 16 vCPUs (Intel Xeon).", "Our DFT code, r²SCAN DFPT Γ-point phonons, permittivity and Born charges with their ground state (32 atoms, 36 k-points, 144-point k-mesh for the field's response in a reduced basis): 2.4 h on 16 vCPUs (Intel Xeon).", "Our DFT code, r²SCAN DFPT permittivity and Born charges with their ground state (32 atoms, 162 k-points, 384-point k-mesh for the density and further k-points of its own for the field's response): 10 min on 32 vCPUs (Intel Xeon).", "pydefect, finite-size charge corrections, 9 runs: 2 s each on 4 vCPUs (AMD EPYC), summing to 18 s.", "Its runs, timed or not, include those on the perfect crystal, and any on an element, but not those behind its hull of competing phases."]}}